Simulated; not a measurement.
{"material": "amorphous Nb₆₃Zr₂₂Ti₁₀Si₅ oxide", "family": "optical oxide films and glasses", "design": {"base": "Nb", "second": "Zr", "second_percent": 22, "third": "Ti", "third_percent": 10, "fourth": "Si", "fourth_percent": 5}, "nominal_atomic_percent": {"Nb": 19.0, "O": 69.83, "Si": 1.51, "Ti": 3.02, "Zr": 6.64}, "method": "One cell of this glass, which learned potentials quenched from the melt and DFT then relaxed. One cell's values scatter about the glass's. Springs kept the hot anions from pairing. So fast a quench leaves more disorder than a real glass has, and the composition may really crystallise or unmix. VASP then calculated the cells in r²SCAN+rVV10 at one k-point, without spin. A cell counts as relaxed if no force is over 0.15 eV/Å. A learned potential proposes how the ions follow a strain or a field, and directions in which it slides are pinned. That can leave one cell's modulus a fifth too high. The moduli are Voigt's averages, an upper bound. Neighbours are counted within 1.32 times the cation's usual distance to its three nearest anions, and their means are over the cations. The mean bond length averages each kind of bond's median. The formation energy is from the elements' crystals and molecules, whose runs had their own cutoff and k-meshes, with no correction. The electrons' responses are plain r²SCAN's. The spectrum is of independent electrons on a finer mesh, with the empty bands raised by HSE06's shift. Tauc's line is fitted where α is 30,000 to 200,000 per cm, and no gap is given where it ends well below the cells' lowest transitions. The index is at 633 nm, from ε∞ in a finite field, with that spectrum's dispersion.", "check_against_measurements": {"summary": "Against measurements on dense films and bulk glasses of oxides and oxynitrides, this method's mean error, and its root-mean-square error in a change, were: density 1% low and 5% (45 cases); Young's modulus 18% low and 21% (29 cases); index 1% high and 3% (34 cases); dielectric constant κ 3% low and 37% (76 cases); Tauc gap 13% low and 23% (31 cases, and 1 with no value). Over amorphous materials of all sorts, they were 1% high and 2% for 50 bond lengths, and 1% high and 13% for 53 coordination numbers. No formation energy or thermal conductivity was compared.", "properties": {"density": {"bar": "met", "least_change_taken_as_resolved": "12%"}, "Young's modulus": {"bar": "missed, with an error in a change of 21% (23% among films), against a bar of 11% and 64% for predicting no change", "least_change_taken_as_resolved": "26%"}, "refractive index": {"bar": "missed, with an error in a change of 4.1% among films, against a bar of 3.5% and 19% for predicting no change", "least_change_taken_as_resolved": "7%"}, "dielectric constant κ": {"bar": "missed, with an error in a change of 37% (45% among films), against a bar of 15% and 90% for predicting no change", "least_change_taken_as_resolved": "57%"}, "Tauc gap": {"bar": "missed, with an error in a change of 23%, against a bar of 9% and 39% for predicting no change", "least_change_taken_as_resolved": "26%"}, "mean bond length": {"bar": "missed, with an error in a change of 2.7% among films, against a bar of 2% and 22% for predicting no change", "least_change_taken_as_resolved": "4%"}, "mean coordination number": {"bar": "missed, with an error in a change of 13% (15% among films), against a bar of 10% and 69% for predicting no change", "least_change_taken_as_resolved": "17%"}}}, "atoms_in_the_cell": {"Nb": 20, "O": 72, "Si": 2, "Ti": 3, "Zr": 6}, "density_g_per_cm3": 4.263, "youngs_modulus_gpa": 88.3, "mean_coordination": 5.71, "mean_bond_length_angstrom": 1.975, "formation_energy_ev_per_atom": -3.038, "bulk_modulus_gpa": 66.006, "shear_modulus_gpa": 34.572, "failures": [], "structure_from_the_learned_potential": {"cubic_cell_side_angstrom": 11.495, "positions_angstrom": {"Nb": [[10.111, 1.393, 6.514], [7.815, 2.139, 1.146], [6.653, 7.932, 10.436], [10.928, 10.605, 9.185], [10.418, 3.812, 11.348], [1.79, 6.055, 8.488], [2.352, 6.019, 2.643], [4.184, 1.771, 4.802], [8.521, 8.218, 5.001], [6.637, 11.287, 6.226], [1.389, 10.842, 0.423], [1.377, 2.147, 9.165], [5.878, 4.61, 2.862], [10.682, 4.172, 7.696], [4.445, 1.805, 11.289], [1.599, 11.1, 6.238], [7.407, 5.456, 6.238], [4.236, 5.211, 11.24], [3.634, 5.281, 5.296], [7.064, 3.74, 9.593]], "O": [[8.063, 7.192, 9.485], [5.635, 6.058, 10.415], [6.637, 10.785, 7.997], [2.2, 7.855, 8.863], [10.607, 4.782, 3.73], [6.969, 4.795, 8.032], [5.489, 5.531, 5.664], [0.59, 3.049, 10.97], [7.302, 9.659, 10.438], [3.274, 2.131, 9.57], [8.345, 1.088, 2.692], [3.472, 6.348, 1.084], [0.66, 0.937, 1.476], [8.41, 6.376, 4.661], [7.328, 9.757, 5.508], [10.767, 10.807, 3.291], [1.583, 4.513, 1.884], [2.759, 9.975, 10.866], [5.827, 1.975, 1.053], [1.373, 9.81, 1.958], [7.334, 2.08, 9.038], [4.982, 8.465, 9.634], [11.471, 3.712, 5.964], [2.828, 5.436, 9.97], [10.279, 8.143, 3.706], [7.789, 0.686, 0.098], [5.34, 3.497, 10.245], [3.435, 3.4, 0.432], [3.285, 1.91, 3.186], [2.792, 5.831, 6.949], [3.519, 3.318, 5.656], [5.646, 3.019, 4.15], [7.992, 1.037, 6.12], [9.885, 2.465, 1.209], [2.29, 1.162, 7.637], [9.898, 8.478, 6.269], [8.628, 6.643, 1.762], [7.77, 3.893, 5.386], [7.663, 7.411, 6.742], [11.439, 10.072, 11.079], [6.316, 6.415, 3.047], [9.727, 1.91, 4.622], [1.664, 4.927, 4.419], [3.656, 10.471, 8.075], [5.631, 4.639, 1.102], [9.464, 0.123, 9.689], [0.554, 2.631, 3.448], [1.172, 9.673, 4.989], [7.676, 8.622, 3.238], [3.022, 0.871, 0.596], [9.349, 5.475, 7.091], [11.41, 6.286, 8.151], [10.714, 5.344, 0.745], [5.055, 1.18, 6.886], [6.549, 7.855, 0.841], [8.162, 3.617, 11.255], [0.896, 10.384, 7.862], [0.903, 0.557, 10.038], [4.006, 4.724, 3.294], [9.982, 11.271, 7.291], [0.37, 0.805, 5.672], [5.222, 0.613, 9.966], [3.182, 0.179, 5.313], [10.269, 8.922, 9.029], [0.857, 7.183, 2.565], [5.92, 0.656, 4.565], [9.99, 4.244, 9.554], [11.344, 2.02, 8.029], [1.097, 4.1, 8.512], [7.546, 3.541, 2.657], [9.286, 2.928, 7.327], [3.216, 6.816, 4.266]], "Si": [[0.341, 3.974, 4.402], [7.303, 7.443, 2.217]], "Ti": [[0.27, 9.325, 3.451], [4.039, 0.766, 8.299], [3.371, 9.197, 9.359]], "Zr": [[10.366, 6.353, 2.623], [7.458, 0.008, 9.708], [9.468, 7.411, 7.917], [2.006, 2.502, 1.76], [7.534, 2.158, 4.321], [10.527, 1.235, 2.866]]}}, "structure_relaxed_by_dft": {"cubic_cell_side_angstrom": 11.353, "positions_angstrom": {"Nb": [[9.551, 1.399, 6.573], [7.816, 2.025, 0.991], [6.61, 7.741, 10.162], [10.999, 10.055, 9.603], [10.299, 3.814, 11.231], [1.898, 5.891, 8.414], [2.349, 6.062, 2.556], [3.994, 1.726, 4.747], [8.489, 8.318, 4.883], [6.547, 11.319, 6.197], [1.653, 10.666, 0.696], [1.28, 1.966, 9.123], [5.92, 4.644, 3.042], [10.669, 4.159, 7.608], [4.479, 1.739, 11.134], [1.412, 10.875, 6.392], [7.46, 5.428, 6.032], [4.354, 5.088, 11.187], [3.605, 5.284, 5.17], [6.996, 3.833, 9.409]], "O": [[7.975, 6.894, 9.201], [5.858, 5.761, 10.229], [5.944, 10.756, 7.866], [2.032, 7.713, 8.941], [10.45, 4.679, 3.691], [6.868, 4.669, 7.698], [5.472, 5.482, 5.377], [0.643, 3.0, 10.908], [7.326, 9.422, 9.853], [3.226, 1.943, 9.439], [8.295, 0.957, 2.558], [3.475, 6.346, 1.001], [0.704, 0.878, 1.508], [8.554, 6.468, 4.402], [7.333, 9.858, 5.428], [10.886, 10.663, 3.326], [1.574, 4.535, 1.84], [2.865, 9.803, 10.77], [5.838, 1.778, 1.04], [1.858, 9.738, 2.258], [7.296, 2.149, 8.901], [4.912, 8.16, 9.392], [0.093, 3.649, 5.918], [2.999, 5.334, 9.821], [10.22, 8.197, 3.768], [7.8, 0.664, 11.149], [5.314, 3.376, 10.104], [3.458, 3.371, 0.406], [3.221, 1.92, 3.077], [2.946, 5.867, 6.908], [3.39, 3.348, 5.52], [5.503, 2.962, 4.064], [7.47, 1.642, 6.039], [9.842, 2.4, 1.181], [2.088, 1.042, 7.595], [9.737, 8.614, 6.33], [8.546, 6.738, 1.622], [7.588, 4.135, 4.724], [7.526, 7.345, 6.427], [0.128, 9.732, 0.108], [6.262, 6.506, 2.971], [9.5, 1.768, 4.655], [1.64, 4.975, 4.339], [3.35, 10.229, 7.881], [5.615, 4.642, 1.221], [9.58, 11.145, 9.559], [0.572, 2.573, 3.452], [1.215, 9.376, 5.155], [7.619, 8.713, 3.127], [3.061, 0.83, 0.633], [9.309, 5.472, 6.847], [0.007, 6.124, 7.916], [10.551, 5.278, 0.846], [4.782, 1.298, 6.743], [6.463, 7.921, 0.704], [8.133, 3.573, 11.061], [0.691, 10.087, 7.997], [0.95, 0.409, 10.095], [3.986, 4.761, 3.199], [8.469, 0.001, 7.341], [11.223, 0.426, 6.01], [5.234, 0.543, 9.853], [2.775, 0.314, 5.237], [10.306, 8.38, 9.299], [0.806, 7.205, 2.558], [5.73, 0.569, 4.492], [9.913, 4.304, 9.412], [10.966, 1.997, 8.086], [1.189, 3.978, 8.436], [7.408, 3.408, 2.406], [9.089, 3.104, 7.107], [3.164, 6.864, 4.167]], "Si": [[0.37, 3.952, 4.346], [7.215, 7.522, 2.107]], "Ti": [[0.501, 9.143, 3.529], [4.058, 0.595, 8.207], [3.305, 8.98, 9.238]], "Zr": [[10.115, 6.365, 2.75], [7.48, 11.321, 9.276], [9.46, 7.321, 7.818], [1.953, 2.542, 1.672], [7.345, 2.102, 4.072], [10.443, 1.16, 2.881]]}}, "run_times": ["melt and quench on the learned potential PET-MAD-S 1.6 (with VASP's single points, to correct its pressure), 6 runs (96 to 103 atoms): 6,403 to 7,042 s each on 4 vCPUs (AMD EPYC).", "r²SCAN+rVV10 relaxation in VASP, 6 runs (96 to 103 atoms): 510 to 2,155 s each on 16 vCPUs (AMD EPYC, Intel Xeon).", "r²SCAN response to a field in VASP, 4 runs (96 to 103 atoms): 2,323 to 3,215 s each on 16 vCPUs (AMD EPYC, Intel Xeon).", "r²SCAN response to a field in VASP (again, by damped steps, as the Born charges had missed their sum rule), 2 runs (96 to 103 atoms): 2,869 to 7,979 s each on 16 vCPUs (AMD EPYC).", "r²SCAN+rVV10 force constants in VASP, 4 runs (96 to 103 atoms): 897 to 1,367 s each on 16 vCPUs (AMD EPYC, Intel Xeon).", "r²SCAN+rVV10 elastic constants in VASP, 6 runs (96 to 103 atoms): 717 to 1,650 s each on 16 vCPUs (AMD EPYC, Intel Xeon).", "HSE06 levels in VASP, 4 runs (96 to 103 atoms): 213 to 364 s each on 16 vCPUs (AMD EPYC, Intel Xeon).", "r²SCAN optical spectrum in VASP, 4 runs (96 to 103 atoms): 531 to 1,210 s each on 16 vCPUs (AMD EPYC, Intel Xeon)."]}